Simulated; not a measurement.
{"fragment": "Al(N(CH3)2)2", "formula": "AlC4H12N2", "face": "NiAl(110)", "about": "Part of a network of reactions for the thermal atomic layer deposition of NiAl on itself. The slab was cut from the crystal at rev-vdW-DF2's lattice (a = 2.881 Å), and is 6.2 Å thick, with its lowest 50% of atoms held and Al and Ni outermost. In rev-vdW-DF2 it had the lowest surface energy of 8 endings of 5 low-index faces that aren't polar, each in its smallest cell, at chemical potentials midway between those of the film's equilibria with its two neighbouring solids. In rev-vdW-DF2's tests of this slab with Cl, CO and an adatom, a finer k-mesh than the energies' moved an energy of adsorption by up to 0.02 eV (1.2%), a wider cell (where the site was the same) by 0.01 eV (1.1%), and more held layers by 0.04 eV (2.9%), where the percentages are of those energies' mean size.", "method": "Plane-wave PAW DFT. rev-vdW-DF2 made the structures and vibrations, from starts that learned potentials proposed, and r²SCAN+rVV10, optB88-vdW and RPBE are single points on those structures. optB88-vdW is close kin to rev-vdW-DF2, so their agreement shows little, and RPBE has no dispersion, so it binds large fragments too weakly. A star marks what is adsorbed. Each fragment is alone in its cell on a clean face, where a film that grows is crowded and rough. Energies are electronic, with no zero-point energy unless they say so. The slab is Al32Ni32, with its lowest 32 atoms held, in a cell of 0.94 nm² by 25 Å, with a dipole correction. Its k-mesh is 2×2 shifted for structures and 3×3 for energies, which are extrapolated from a Gaussian smearing of 0.2 eV. Each energy had a search for lower electronic states. rev-vdW-DF2's also tested for a magnet, and the other methods have spin only where it found one. Free molecules and solids were relaxed in rev-vdW-DF2 too, in cells and meshes of their own, and each method has one cutoff for them and the slab. Atoms count as bonded within 1.22 times the sum of their covalent radii plus 0.1 Å, and hollows of different stacking aren't told apart. Wavenumbers are with the slab held still, so by the reduced mass the stretch of a bond to one of its atoms is too low, by up to about half where that atom is much the lighter.", "search": "The learned potential PET-MAD relaxed 112 starts, which were made by docking it at random sites. It then tried 96 changes to the lowest. Another learned potential relaxed 144 more starts. DFT relaxed 5 of the proposed structures.", "known_errors": ["Against 9 binding energies of H, O and small molecules on Ru, Rh and Ir, derived from measurements, the mean absolute error was 0.33 eV (29% of the mean size) in rev-vdW-DF2, 0.49 (43%) in r²SCAN+rVV10, 0.33 (29%) in optB88-vdW and 0.29 (25%) in RPBE. In rev-vdW-DF2, all of them were too strong. RPBE's error is mostly that of NH₃ and two alkanes, which it binds too weakly or not at all. In rev-vdW-DF2, 7 differences between them of over 0.2 eV (0.61 on average) were 25% off, and 100% had the right sign. So rev-vdW-DF2 missed our pass mark (0.2 eV and 25%, with differences under 50% off and 85% right in sign). Trends between faces are barely tested. No measured case had a halogen, a precursor or a large ligand, or was on Mo or a compound.", "In all 26 whole reactions that were checked against tabulated enthalpies (of metal halides, carbonyls and RuO₄), all four methods put the way from the gaseous precursor to the film too far uphill, by a mean 1.6 to 1.9 eV a molecule (47% to 57% of the mean size). Their spread doesn't show this error, and how it's shared among the steps is unknown.", "A random 75 early fragments were searched again, about three times as hard and from another seed. In rev-vdW-DF2 that found a state over 0.1 eV lower (3% of a mean formation energy) in 6 of them, by at most 0.8 eV. The larger ones among them had had about 50 to 65 starts on PET-MAD, where later ones have 112."], "formation_energy_eV": {"reaction": "Al(solid) + 4 CH4(g) + 2 NH3(g) → Al(N(CH3)2)2* + 5 H2(g)", "rev-vdW-DF2": 1.3, "r²SCAN+rVV10": 1.61, "optB88-vdW": 1.02, "RPBE": 3.5, "range": "2.48 eV, 134% of their mean size (0.59 eV without RPBE)", "signs": "agree"}, "in_rev-vdW-DF2": {"bonded": "Al to 2 Al and 2 Ni; N to 1 Al (×2)", "bonds_to_the_slab_Å": {"Al1–Ni(s)": [2.38, 2.38], "Al1–Al(s)": [2.64, 2.64], "N6–Al(s)": [2.23], "N15–Al(s)": [2.23]}, "own_bonds_Å": {"Al1–N6": 1.9, "C2–N6": 1.47, "N6–C7": 1.47, "Al1–N15": 1.9, "C11–N15": 1.47, "N15–C16": 1.47}, "bader_charge_e": 0.25, "bader_charges_e": {"Al1": 2.01, "C2": 0.3, "N6": -1.48, "C7": 0.3, "C11": 0.3, "N15": -1.48, "C16": 0.3}, "work_function_eV": {"clean": 4.89, "with_it": 3.5}, "d_band_centre_of_the_bonded_atoms_when_clean_eV": -1.53, "largest_move_of_a_slab_atom_Å": 0.29, "wavenumbers_cm-1": "68 77 94 99 119 140 160 187 190 238 239 252 259 262 282 329 380 394 403 515 594 900 902 1021 1022 1075 1076 1100 1101 1130 1131 1209 1212 1379 1380 1404 1407 1418 1419 1431 1433 1434 1437 1447 1449 2882 2884 2885 2888 2936 2938 2941 2942 2976 2977 2979 2979", "poses_and_their_eV_above_it_on_the_structures_mesh": [["Al to 2 Al and 2 Ni; N to 1 Al (×2)", 0.0], ["Al to 2 Al and 2 Ni; N to 1 Al", 0.09]], "structure_Å": "Al1 0.00 0.00 1.74; C2 -2.55 0.34 3.13; H3 -3.48 0.93 3.04; H4 -2.73 -0.65 2.68; H5 -2.33 0.20 4.20; N6 -1.44 1.02 2.45; C7 -1.17 2.30 3.13; H8 -2.03 2.98 3.03; H9 -0.29 2.80 2.68; H10 -0.97 2.13 4.20; C11 1.17 -2.29 3.13; H12 0.30 -2.79 2.68; H13 0.97 -2.13 4.20; H14 2.04 -2.97 3.04; N15 1.44 -1.02 2.45; C16 2.55 -0.33 3.13; H17 2.73 0.66 2.68; H18 3.49 -0.92 3.03; H19 2.33 -0.20 4.20; Al(s) -1.78 1.26 0.25; Al(s) 1.78 -1.26 0.25; Ni(s) 0.80 1.14 -0.19; Ni(s) -0.80 -1.13 -0.19"}, "run_times": ["a search for a fragment's poses with the learned potential PET-MAD (83 atoms): 698 s on 16 vCPUs (AMD EPYC).", "relaxations with a learned potential, and not DFT (83 atoms): 14 s on one shared H100.", "rev-vdW-DF2 relaxation of a slab, 6 runs (64 to 83 atoms): 23 to 300 s each on 16 vCPUs (AMD EPYC, Intel Xeon).", "rev-vdW-DF2 single point on a slab, with a search for lower electronic states, 4 runs (64 to 83 atoms): 12 to 246 s each on 16 vCPUs (AMD EPYC).", "r²SCAN+rVV10 single point on a slab, with a search for lower electronic states, 2 runs (64 to 83 atoms): 68 to 187 s each on 16 vCPUs (AMD EPYC).", "optB88-vdW single point on a slab, with a search for lower electronic states, 2 runs (64 to 83 atoms): 25 to 46 s each on 16 vCPUs (AMD EPYC).", "RPBE single point on a slab, with a search for lower electronic states, 2 runs (64 to 83 atoms): 17 to 29 s each on 16 vCPUs (AMD EPYC).", "rev-vdW-DF2 force constants of an adsorbate by finite differences in the DFT code, 4 runs (83 atoms): 316 to 452 s each on 16 vCPUs (AMD EPYC)."]}